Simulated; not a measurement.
{"formula": "UCmO4", "space_group": "R-3m", "property": "magnetic ordering temperature, exchange couplings and magnons", "method": {"name": "r²SCAN+U (U = 1 eV on uranium) fit to collinear orders' energies, with a classical Monte Carlo", "program": "The DFT code and UppASD 6.0.2", "known_error": "Our tests had too few crystals with such spins to give its error."}, "notes": ["These values belong to the calculated collinear order, which may well not be the real one, and another order would have others.", "The couplings are from the energies of collinear orders, with the relaxed crystal held. 21 runs were made, in cells of up to 24 atoms. The k-meshes have 30 to 108 points. The order's distortion, which is averaged out of the structure, is left out of these runs too. It lowers the calculated order, so the model can understate that order's stability and its ordering temperature.", "The Curie–Weiss temperature is much rougher than an ordering temperature, and can have the wrong sign where couplings compete.", "With a U the couplings and magnons may still be too strong. Classical spins order too low, which can hide that in the temperature.", "The remaining notes are on the crystal's structure and ground state.", "Nearly all the compounds of Cm from which the hull is built are copies of like elements' compounds, so a missing competing phase is likelier than usual.", "The ground state's moments on uranium are the spins alone, without the orbital moments that spin–orbit coupling brings. The real moments on uranium, and their order, may be quite different, or they may vanish.", "An order of f orbitals can distort a crystal far more here than it really does.", "In our tests on UO₂, CeO₂ and CeF₃, the gap in r²SCAN+U was about 1 to 3 eV too narrow (against the measured gaps in Chen and Kaltsoyannis, J. Phys. Chem. C 126, 11426, 2022; Lukens et al., Chemical Science, 2023; and Itoh et al., Journal of Luminescence, 2009).", "With spin–orbit coupling a gap in r²SCAN+U is usually too narrow, so it needn't be nearer the real one than the gap without.", "r²SCAN+U can choose the wrong magnetic order, or give one to a crystal that really has none."], "caution": "Some of these results are doubtful; see the notes after them.", "structure": {"cell": {"a": 3.909, "c": 18.353}, "sites": [["U", "3a", 0, 0, 0], ["Cm", "3b", 0, 0, 0.5], ["O", "6c", 0, 0, 0.1165], ["O", "6c", 0, 0, 0.3665]], "relaxed_in": "r²SCAN+U (U = 1 eV on uranium)", "starting_structure": "a guess, made by putting other elements into another crystal's structure, with its cell estimated from like compounds, by learned potentials and a fit to DFT's volumes"}, "values": {"neel_temperature_K": null}, "ground_state": {"method": "r²SCAN+U", "program": "dft", "energy_above_hull_meV_per_atom": 0, "magnetic_order": "antiferromagnetic"}, "notes_on_the_results": {"notes": ["The fit is too poor for any of the figures below to be given as a value. Such a misfit comes from couplings of more than two spins, from orbitals that are filled differently in different orders, or from longer couplings than could be fitted.", "They are fitted to E = −Σ J e·e over pairs of unit vectors, so a positive J favours parallel spins. There are 7 couplings, out to 6.7 Å, which take in those of longer bonds. Of the couplings, 4 are too small to tell from none, and taken as none. The fit misses the energies by 1.2 meV per spin, where those energies span 14 meV per spin. The spins are U 1.0 and Cm 7.0 μB, by the orders' net moments. Spin–orbit coupling is left out, and the functional describes the f moments of Cm and U badly, so what follows may be far from the truth.", "The chief couplings in meV, each with the first atom's number of such neighbours and how their spins lie: U–Cm +1.31 (6 at 3.80 Å, 33% opposed); U–U −1.24 (6 at 3.91 Å, 67% opposed); Cm–Cm −2.52 (6 at 3.91 Å, 67% opposed).", "All of one atom's couplings add up to: U +5.11, Cm +7.66 meV. In such a sum each counts as positive where it favours this order. In the model, parallel spins lie 4.9 meV per spin above this order, with the structure held.", "Cooled in UppASD, the model ends in a spiral or canted state, 0.08 meV per spin below this order. That gain is 2.6% of the cooled state's energy. In that state the U–Cm pairs at 3.80 Å that are parallel in this order have a mean cosine of −0.17, and the U–Cm pairs at 3.80 Å that are opposed in this order have a mean cosine of +1.00. The gain is under twice what the fit misses its own energies by, so it doesn't show which state is really lower.", "In a classical Monte Carlo (UppASD) the cooled state orders at 8.0 K, against 29 K in mean field. That state isn't the collinear order that was calculated. In one direction the order has next to no stiffness, so the Monte Carlo's figure depends much on the shape of the sample that was simulated, and isn't given as a value. The Curie–Weiss temperature is −49 K for these classical spins.", "With the same couplings, quantum spins that all had one S would have mean-field and Curie–Weiss temperatures (S + 1)/S times as large as these classical ones. But the model's moments differ in size, and if the real spins do too, no such factor holds.", "The remaining notes are on the crystal's structure and ground state.", "An order of the f orbitals strains the crystal by up to 2.0% and shifts atoms by up to 0.02 Å, which is averaged out in the structure that is given."]}, "run_times": {"this_property": ["r²SCAN+U single point, 13 runs (spin-polarised): from 51 s (6 atoms, 108 k-points) to 5.5 min (24 atoms, 30 k-points) on 4 vCPUs (Intel Xeon), summing to 31 min.", "r²SCAN+U single point, 8 runs (24 atoms, spin-polarised): from 33 s to 17 min (both of those: 36 k-points) on 16 vCPUs (Intel Xeon), summing to 35 min.", "r²SCAN+U single point, with its SCF unconverged (24 atoms, 30 k-points, spin-polarised): 17 min on 4 vCPUs (Intel Xeon).", "UppASD, classical Heisenberg Monte Carlo temperature scan with the model's ground state (4 spins and 24 couplings per cell, supercells of some thousands of spins): 30 s on 16 vCPUs (AMD EPYC).", "Together these used 13 vCPU-hours."]}}